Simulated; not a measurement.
{"formula": "La4CoAg3", "space_group": "P4/mmm", "property": "magnetic ground state among collinear orders", "method": {"name": "r²SCAN", "program": "dft", "known_error": "On metals of V to Ni other than oxides and halides in our tests, it told rightly whether a magnet has a net moment or is an antiferromagnet in 82 of 96, made strong magnets' net moments 14% too large on average, and gave moments to 13 of 22 that have no magnetic order. Its competing phases and elements may have used any of our builds. Put on one zero, their energies agreed within 0.13 meV per atom in nine of ten, but about one magnetic run in fifty ended in another state."}, "notes": ["The moments are spins alone, and a site's is that within a sphere whose radius is about 0.4 of its atom's shortest bond.", "A label such as La1 counts that element's sites, in the structure's order.", "r²SCAN puts the magnetic metals Cr, Fe and Co too low in energy beside many of their compounds, so one that has been made can seem unstable, most of all where that element is among its competing phases.", "Plain r²SCAN's moments in the antiferromagnetic metals that we tested were about right where the measured ones are large, but 1 to 2 μB too high where those are about 2 μB or less. Plain r²SCAN also gives moments, small or large, to many metals that have no magnetic order."], "caution": "Some of these results are doubtful; see the notes after them.", "values": {"magnetic_order": "antiferromagnetic", "kind_of_order_is_decided_in_this_method": true, "net_moment_μB_per_formula_unit": 0.0, "site_moments_μB": {"La1": [0.17, -0.17], "La2": [0.05, -0.05], "Co": [1.62, -1.62]}, "list_of_orders": [{"order": "the ground state's order (spins opposed in none of the Co–Co pairs at 3.70 Å and all at 15.44 Å)", "energy_meV_per_magnetic_atom": -5.8}, {"order": "spins opposed in none of the Co–Co pairs at 3.70 Å and half at 15.44 Å", "energy_meV_per_magnetic_atom": -4.6}, {"order": "parallel spins", "energy_meV_per_magnetic_atom": 0}, {"order": "spins opposed in 1/4 of the Co–Co pairs at 3.70 Å and none at 15.44 Å", "energy_meV_per_magnetic_atom": 41}, {"order": "spins opposed in all of the Co–Co pairs at 3.70 Å and none at 15.44 Å", "energy_meV_per_magnetic_atom": 186}]}, "structure": {"cell": {"a": 3.703, "c": 15.441}, "sites": [["La", "2g", 0, 0, 0.1108], ["La", "2g", 0, 0, 0.3717], ["Co", "1c", 0.5, 0.5, 0], ["Ag", "1d", 0.5, 0.5, 0.5], ["Ag", "2h", 0.5, 0.5, 0.2432]], "relaxed_in": "r²SCAN", "starting_structure": "a calculated one from the Alexandria database"}, "ground_state": {"method": "r²SCAN", "program": "dft", "energy_above_hull_meV_per_atom": 38}, "notes_on_the_results": {"notes": ["By their coarse meshes of k-points, the list's energies can be several meV off.", "Spins are parallel out to 15.27 Å, and opposed in all of the Co–Co pairs at 15.44 Å and in none at 15.71 Å. The spins form alternating (001) layers, 15.4 Å apart.", "This is the lowest state found from nine collinear starts. The list's distances and energies, per Co, are from rougher runs with fewer k-points, on the structure relaxed from parallel spins. With the full k-points, and relaxed only where that promised a gain, this state lies 6.0 meV per Co below parallel spins. Relaxing this order promised next to no gain, so its structure is the one to which the parallel start relaxed. The list leaves out further states, from +87 up."]}}